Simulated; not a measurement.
{"property": "how strain changes a hop's barrier", "host": "zinc-blende GaSb", "formula": "GaSb", "defect": "an interstitial Ar", "symbol": "Ar_i", "method": "Plane-wave PAW DFT, in a supercell of 256 sites with one k-point away from Γ, Gaussian smearing of 0.01 eV and no symmetry, at 0 K and without vibrations, dispersion or spin–orbit coupling. The starts are the lowest form and the highest saddle of the lowest path for long-range travel that a search with elastic bands had found in r²SCAN, without strain and with an older build. r²SCAN relaxed the atoms to 0.005 eV/Å without strain, and to 0.01 at each strain of the series. The saddle, to twice those forces, came from a minimum-mode search that tested its curvature and order once but not its ends, and was mostly followed by relaxations across that mode and our own Newton steps along it. HSE06 and PBEsol each moved the atoms again, without strain. Each method has its own lattice and elastic constants, and its cutoff's middle is 450 eV in r²SCAN, 390 eV in HSE06 and 390 eV in PBEsol. Each relaxed cell was searched for lower electronic states. A strained one starts from the unstrained structure and magnetic order, so another form may come lower under strain. Dipoles come from the stress less the perfect supercell's, averaged over the defect's own symmetry.", "known_error": "This kind missed its check against measurements. The main methods missed five measured migration volumes, all small, by 93% of their mean size on average. Only one was in a host with a gap, germanium, where r²SCAN has the right sign but over twice the size. No saddle's anisotropy was checked. A migration volume can depend on the supercell's size, mostly in oxides and Ge. In r²SCAN a larger supercell changed 13 of 77 migration volumes by over 10% and 0.5 Å³, with a median of 19% among those. Ten of them were among the 32 in oxides, and two among the five in Ge.", "definitions": "Strain and stress are positive in tension. The conventional cell's a lies along x and its b in the plane of x and y, and tensors are listed as xx, yy, zz, yz, xz and xy. The elastic dipole is minus the formation energy's slope in the strain, with the atoms' chemical potentials fixed. The relaxation volume is that energy's slope in the pressure, where 1 Å³ is 6.24 meV/GPa. It's the crystal's change of volume at a fixed number of sites. An atom's listed neighbours are only its nearest, and may leave out bonds that are over about a tenth longer. The barrier is the saddle's energy over the lowest form's, which needn't lie beside it, and leaves out the defect's formation. The migration dipole is the saddle's less the mean over the lowest form's orientations, and a positive migration volume means that pressure raises the barrier. Under biaxial strain the crystal is a film on the named plane with a free face, and under uniaxial stress a bar along the named direction with free sides, both by linear elasticity. Slopes are for the printed orientation under each equivalent plane or direction. The series takes at each sign the one that lowers the energy most, as if the defect could turn, and does so for the form and the saddle separately, so it gives the easiest copy of this hop, which needn't be enough for long-range travel. The barrier's slopes hold only while a strain splits the lowest form's orientations by less than kT.", "notes": ["Another saddle on the path lay within 0.15 eV of this one, and could become the highest under strain.", "This charge needn't be the stable one at a given Fermi level."], "host_crystal": {"space_group": "F-43m", "a_b_c_Å": {"r²SCAN": [6.132, 6.132, 6.132], "HSE06": [6.141, 6.141, 6.141], "PBEsol": [6.111, 6.111, 6.111]}, "volume_per_atom_Å3": {"r²SCAN": 28.82, "HSE06": 28.94, "PBEsol": 28.53}, "bulk_modulus_GPa": {"r²SCAN": 54, "HSE06": 54, "PBEsol": 48}, "elastic_constants_in_r²SCAN_GPa": {"C11": 87, "C12": 37, "C44": 44}, "band_gap_eV": {"r²SCAN": 0.42, "HSE06": 0.73}, "gap_under_pressure_meV_per_GPa": {"r²SCAN": 141.1, "HSE06": 153.1}}, "lowest_form": {"charge": 0, "net_spin_μB": 0, "structure_in_r²SCAN": {"point_group_within_0.04_Å": "-43m", "in_words": "One Ar lies between the sites, with 4 Ga at 2.82 Å and 6 Sb at 3.16 Å.", "nearest_atoms_Å": ["Ar 0.00 0.00 0.00", "Ga -1.63 -1.63 -1.63", "Ga 1.63 1.63 -1.63", "Ga 1.63 -1.63 1.63", "Ga -1.63 1.63 1.63", "Sb 0.00 0.00 3.16", "Sb 0.00 0.00 -3.16", "Sb 0.00 -3.16 0.00", "Sb 3.16 0.00 0.00", "Sb -3.16 0.00 0.00", "Sb 0.00 3.16 0.00"]}, "Bader_charges_and_volumes_in_r²SCAN": "Ar -0.16 e and 18.6 Å³; the perfect host's Ga +0.38 e and 20.9 Å³; the perfect host's Sb -0.38 e and 36.8 Å³", "elastic_dipole_eV": {"r²SCAN": [9.7, 9.7, 9.7, 0.0, 0.0, 0.0], "HSE06": [9.4, 9.4, 9.4, 0.0, 0.0, 0.0], "PBEsol": [8.8, 8.8, 8.8, 0.0, 0.0, 0.0]}, "relaxation_volume_Å3": {"r²SCAN": 29.1, "HSE06": 28.0, "PBEsol": 29.4}}, "saddle": {"charge": 0, "net_spin_μB": 0, "structure_in_r²SCAN": {"point_group_within_0.04_Å": "m", "in_words": "One Ar lies between the sites, with 2 Ga at 2.75 to 2.88 Å, 2 Ga at 3.08 Å and 3 Sb at 3.20 to 3.21 Å. One Ga has 3 Sb at 2.59 to 2.68 Å and 1 Ar at 2.75 Å, and lies 0.90 Å from a site of Ga, which in the perfect crystal has 4 neighbours at a mean 2.65 Å. The host's other largest moves are Sb by 0.90 Å.", "nearest_atoms_Å": ["Ga -0.96 -0.25 -0.96", "Ar 0.96 0.25 0.96", "Sb -2.03 -2.35 -2.03", "Sb 1.10 0.95 -2.17", "Sb -2.17 0.95 1.10", "Ga 2.85 -0.81 2.85", "Ga 2.69 2.37 -0.46", "Ga -0.46 2.37 2.69", "Sb 1.62 -2.81 1.62"]}, "Bader_charges_and_volumes_in_r²SCAN": "Ar -0.13 e and 21.3 Å³; Ga +0.41 e and 22.8 Å³", "elastic_dipole_eV": {"r²SCAN": [12.9, 12.1, 12.9, -2.7, 2.0, -2.7], "HSE06": [12.5, 11.6, 12.5, -2.7, 2.3, -2.7], "PBEsol": [12.1, 11.3, 12.1, -1.6, 1.2, -1.6]}, "relaxation_volume_Å3": {"r²SCAN": 37.9, "HSE06": 36.5, "PBEsol": 39.5}}, "hop": {"largest_moves_between_its_ends": "Sb by (0.8, -0.7, 0.8) Å, Ar by (-0.3, -1.1, -0.2) Å and Ga by (-0.5, 0.6, -0.5) Å", "barrier_eV": {"r²SCAN": 1.18, "HSE06": 1.21, "PBEsol": 1.05}, "migration_dipole_eV": {"r²SCAN": [3.2, 2.4, 3.2, -2.7, 2.0, -2.7], "HSE06": [3.1, 2.2, 3.1, -2.7, 2.3, -2.7], "PBEsol": [3.3, 2.6, 3.3, -1.6, 1.2, -1.6]}, "migration_volume_Å3": {"r²SCAN": 8.8, "HSE06": 8.5, "PBEsol": 10.2}, "slopes_of_the_barrier": {"meV_per_%_of_biaxial_strain": {"(0 0 1), (1 0 0)": {"r²SCAN": -29, "HSE06": -27, "PBEsol": -28}, "(0 1 0)": {"r²SCAN": -43, "HSE06": -44, "PBEsol": -42}}, "meV_per_%_of_strain_under_uniaxial_stress": {"[1 1 0], [0 1 1]": {"r²SCAN": 13, "HSE06": 14, "PBEsol": 3}, "[1 -1 0], [0 1 -1], [1 0 1]": {"r²SCAN": -41, "HSE06": -42, "PBEsol": -31}, "[1 0 -1]": {"r²SCAN": 0, "HSE06": 2, "PBEsol": -8}}}, "classical_rates_with_an_assumed_prefactor_of_1e13_per_s": {"at_400_°C": {"log10_of_hops_per_s": {"r²SCAN": 4.2, "HSE06": 3.9, "PBEsol": 5.1}, "factor_at_1_GPa_of_pressure": {"r²SCAN": 0.39, "HSE06": 0.4, "PBEsol": 0.34}, "range_of_the_methods_in_decades": 1.2}}}, "agreement_of_the_methods": "Each of the defect's volumes and slopes has 3 methods. Of the 7 that aren't close to zero, they agree on every sign, and their range is a median 8% of the largest size.", "series_in_r²SCAN": {"hydrostatic_pressure": {"volume_change_%": [-1.5, 0.0, 1.5], "pressure_GPa": [0.83, 0.0, -0.77], "lowest_form": {"change_in_formation_energy_meV": [149, 0, -143], "mean_distance_from_Ar_to_its_4_nearest_Ga_Å": [2.804, 2.819, 2.833]}, "saddle": {"change_in_formation_energy_meV": [192, 0, -188], "mean_distance_from_Ar_to_its_4_nearest_Ga_Å": [2.935, 2.949, 2.964]}, "barrier_eV": [1.22, 1.177, 1.133]}, "biaxial_strain_on_(0 0 1)_unless_another_is_named": {"strain_%": [-2.0, -1.0, 0.0, 1.0, 2.0], "stress_GPa": [-1.99, -0.96, 0.0, 0.89, 1.71], "volume_change_per_unit_strain": 1.15, "lowest_form": {"change_in_formation_energy_meV": [236, 115, 0, -108, -210], "mean_distance_from_Ar_to_its_4_nearest_Ga_Å": [2.799, 2.808, 2.819, 2.829, 2.84]}, "saddle": {"plane": ["(0 0 1)", "(0 0 1)", null, "(0 1 0)", "(0 1 0)"], "change_in_formation_energy_meV": [277, 139, 0, -158, -322], "mean_distance_from_Ar_to_its_4_nearest_Ga_Å": [2.92, 2.936, 2.949, 2.954, 2.96]}, "barrier_eV": [1.218, 1.202, 1.177, 1.128, 1.066]}, "uniaxial_stress_along_[1 1 0]_unless_another_is_named": {"strain_%": [-1.0, 0.0, 1.0], "stress_GPa": [-0.92, 0.0, 0.87], "volume_change_per_unit_strain": 0.56, "lowest_form": {"change_in_formation_energy_meV": [54, 0, -54], "mean_distance_from_Ar_to_its_4_nearest_Ga_Å": [2.814, 2.819, 2.824]}, "saddle": {"direction": ["[1 1 0]", null, "[1 -1 0]"], "change_in_formation_energy_meV": [38, 0, -100], "mean_distance_from_Ar_to_its_4_nearest_Ga_Å": [2.947, 2.949, 2.964]}, "barrier_eV": [1.161, 1.177, 1.132]}}, "run_times": ["r²SCAN relaxation and search for lower states of the perfect supercell, in the DFT code (256 atoms): 336 s on 32 vCPUs (Intel Xeon).", "r²SCAN relaxation and search for lower states, in the DFT code (257 atoms): 690 s on 32 vCPUs (AMD EPYC 9755).", "r²SCAN relaxations and searches for lower states under strain of the perfect supercell, in the DFT code, 5 runs (256 atoms): 1,083 to 1,959 s each on 32 vCPUs (AMD EPYC 9755).", "r²SCAN relaxations and searches for lower states under strain, in the DFT code (257 atoms): 5,650 s on 32 vCPUs (AMD EPYC 9755).", "r²SCAN saddle search and search for lower states, in the DFT code (257 atoms): 2,981 s on 32 vCPUs (AMD EPYC 9755).", "r²SCAN saddle searches and searches for lower states under strain, in the DFT code (257 atoms): 6,364 s on 32 vCPUs (Intel Xeon 6975P-C).", "HSE06 relaxation and search for lower states of the perfect supercell, in the DFT code (256 atoms): 101 s on one H100.", "HSE06 relaxation and search for lower states, in the DFT code (257 atoms): 104 s on one H100.", "HSE06 saddle search and search for lower states, in the DFT code (257 atoms): 126 s on one H100.", "PBEsol relaxation and search for lower states of the perfect supercell, in the DFT code (256 atoms): 371 s on 32 vCPUs (AMD EPYC 9755).", "PBEsol relaxation and search for lower states, in the DFT code (257 atoms): 360 s on 32 vCPUs (Intel Xeon 6975P-C).", "PBEsol saddle search and search for lower states, in the DFT code (257 atoms): 529 s on 32 vCPUs (Intel Xeon 6975P-C)."]}